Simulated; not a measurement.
{"defect": "interstitial Cl", "place": "2.2 Å from the electrode's outer plane at interface 1", "stack": "amorphous Al₂O₃ between Mo(110) electrodes with 6.2 more O per nm²", "series": ["Interstitial Cl, in a stack of amorphous Al₂O₃ between Mo(110) electrodes with 6.2 more O per nm², by its depth", "Interstitials at interface 1, in a stack of amorphous Al₂O₃ between Mo(110) electrodes with 6.2 more O per nm², by the element", "Interstitial Cl at the interface, for amorphous Al₂O₃ between electrodes, by the electrode"], "model": "The clean cell has 259 atoms and an area of 112 Å², with sides of 10.3 and 10.9 Å. It repeats the electrode and the oxide with no vacuum, so it's a shorted capacitor with two interfaces, whose outer planes of metal are 19.3 Å apart. The electrode is 5 atomic planes of bcc Mo(110). It has r²SCAN's lattice. The oxide has 7 O atoms beyond its formula for each interface. So thin a glass lies partly in layers along the electrodes. The learned potential PET-MAD melted the oxide and cooled it over 19 ps to its bulk's density, with springs that kept the electrode whole and the layers from mixing. r²SCAN took one of 3 such stacks, in which less space charge was frozen than in the lowest, tried 14 local disturbances on it (none of the last round lowered it by over 0.06 eV), and relaxed its atoms and period. It is one model, and a real interface has many structures. A barrier comes from a straight line through the oxide's inner potentials, extended towards the metal, though in a glass they can bend. ", "method": "Plane-wave PAW DFT in our DFT code, with waves that fade out about a cutoff of 510 eV and end at 561, a shifted 2×2×1 k-mesh and 0.2 eV of Gaussian smearing, extrapolated to none. The meta-GGA r²SCAN relaxed all the atoms. The screened hybrid HSE06, the meta-GGA LAK and the GGA PBEsol are single points on its structures. Each functional's last run had a search for lower electronic states, and a free spin unless a note says otherwise. A hybrid gives the oxide the widest gap of these, and is the least suited to the metal. The learned potential PET-MAD tried it in 14 voids of this region, and relaxed 30 more starts around the best. r²SCAN relaxed 5 of the resulting forms. Before r²SCAN's lowest form was chosen, another learned potential relaxed 64 distortions of the best so far, and r²SCAN relaxed 3 of the new forms that it gave. The lattice is the clean stack's. Every formation energy includes r²SCAN's step to a 4×4×1 mesh, which is −0.02 eV. The oxide's band edges are its bulk's in the same functional, lined up by the potential at its inner atoms. A glass's lie in the tails of its bands. The cell is neutral, so any charge on the defect comes from the electrodes, whose Fermi level sets it. Every value is for this cell's 8.9 × 10¹³ defects per cm², with no correction to a lone defect. Inside the oxide that density favours smaller charges, lowers a positive defect's levels and raises a negative one's. No value has vibrations or temperature.", "known_errors": "Against 10 measured barriers for electrons, in stacks with stoichiometric interfaces, HSE06 was 1.34 eV off on average (42% of their size), mostly too low. That failed our check, as it did no better between like cases than predicting no change. Against 8 measured barriers for electrons, in stacks with oxidised interfaces, HSE06 was 0.80 eV off on average (25% of their size), mostly too low. That failed our check, as it did no better between like cases than predicting no change. A defect's shift of the barrier had the measured sign in 9 of 9 cases in HSE06, as a median over sites, though 7 of those medians were under 0.1 eV. No formation energy or size of a shift was checked. Where this model's barriers differ from a real gate's, a defect inside the oxide can take another charge there, and its energy differs by about its charge times that. In r²SCAN, doubling the cell's area (at one k-point) lowered the formation energies of charged defects inside the oxide by 0.07 to 0.21 eV in HfO₂ (four cases, averaging 3.5% of their mean size) and by 0.4 to 0.5 eV in SiO₂ (three, 23%). It moved two in amorphous Al₂O₃ by −0.1 and +0.7 eV, the second of which had rebuilt the small cell's glass, and two at an interface by up to 0.06 eV. A harder search, from other random starts, agreed within 0.02 eV in 22 of 23 sampled cases, and lowered one O vacancy in a glass by 1.4 eV (23%). Both used only PET-MAD. Further starts from another learned potential lowered 5 of 50 cases by over 0.1 eV, by a median of 0.4 eV (19%) and up to 4.8, and the method says whether this case had those. No search annealed, so a lower form can still be missed, above all in a glass.", "notes": ["In r²SCAN O165 has left its site, 1.2 Å from the electrode's outer plane at interface 1, for a place 2.4 Å away and 1.4 Å from the electrode's outer plane at interface 1. So the values are of the defect together with that rearrangement.", "The barrier's shift is this form's, and not the defect's in general. In r²SCAN another form, in which no atom has left its site, is 0.28 eV higher, and at this cell's density shifts it by +0.02 eV instead of +0.37."], "conventions": "A formation energy exchanges atoms with Cl₂ molecules. Edges and peaks count from the Fermi level, and the near atoms' places from the defect, with z rising through the oxide from interface 1 to 2. The barrier runs from the Fermi level to the oxide's conduction edge. The bands' shift fades towards a far electrode because the two are shorted. The barrier's shift follows that of the bands back to the nearer interface, and a positive one raises the electrode's effective work function. A peak is one in the density of Kohn–Sham states on the oxide's atoms near the defect, between −5 and +2.8 eV, and isn't a charge transition level. An orbital of both spins that lay wholly on those atoms would count as two states.", "formation_energy_eV": {"HSE06": -1.16, "LAK": -1.04, "r²SCAN": -1.34, "PBEsol": -1.46}, "electron_barrier_of_the_clean_interface_eV": {"HSE06": 1.79, "LAK": 1.5, "r²SCAN": 1.46, "PBEsol": 1.01}, "shift_of_that_barrier_eV": {"HSE06": 0.38, "LAK": 0.37, "r²SCAN": 0.37, "PBEsol": 0.34}, "agreement_of_the_functionals": {"formation_energy": "the same sign in all, with a spread of 0.42 eV, or 34% of its mean size", "shift_of_the_barrier": "the same sign in all, with a spread of 0.04 eV, or 11% of its mean size"}, "relaxed_structure": {"r²SCAN": {"bonds_angstrom": {"Cl260": {"Al201": 2.22, "Mo76": 2.48, "Al169": 2.49}}, "new_bonds_between_host_atoms_angstrom": {"Mo76–Mo79": 3.23, "Mo78–O165": 2.18, "O165–Al217": 1.95}, "broken_bonds_angstrom": {"Mo72–O165": 4.3, "Mo76–O165": 3.77, "Mo76–O248": 3.06, "O147–Al201": 2.71, "O165–Al201": 3.42}, "largest_move_of_a_host_atom_angstrom": {"within 5 Å": 2.4, "beyond": 0.2}, "near_atoms_angstrom": {"Cl260": [0.0, 0.0, 0.0], "Al201": [0.96, 1.56, 1.26], "Mo76": [0.15, -0.66, -2.39], "Al169": [-1.56, -1.48, 1.25], "O147": [2.09, -0.9, 1.36], "O248": [-2.24, -1.31, -0.59], "O216": [-2.14, 1.53, -0.93], "O163": [0.1, 2.8, 0.47], "O144": [-2.47, 0.28, 1.55], "Al225": [1.5, -2.42, 0.7], "O247": [1.45, -2.33, -1.12], "O152": [0.53, 0.88, 2.82], "Mo72": [-0.25, 2.25, -2.05], "O246": [-0.22, -2.85, 1.12], "O189": [-1.06, -1.1, 3.03], "Al241": [-1.35, 0.74, 3.04], "Mo77": [-2.69, -0.04, -2.18]}}}, "other_minima_without_the_electronic_search": {"r²SCAN": [{"eV_higher": 0.04, "bonded_to": "three Mo and one Al"}, {"eV_higher": 0.26, "bonded_to": "three Mo and one Al"}, {"eV_higher": 0.37, "bonded_to": "four Mo and one Al"}]}, "electrons": {"HSE06": {"oxide_edges_nearest_the_defect_in_the_clean_stack_eV": {"valence": -3.65, "conduction": 1.79}, "those_edges_as_the_layer_of_defects_shifts_them_eV": {"valence": -3.4, "conduction": 2.04}, "peaks_that_it_adds_in_that_gap": "none found", "bader_electrons_gained_by_the_electrode": -0.41, "bader_charges": {"Cl260": -0.83, "Al201": 2.54, "Mo76": 0.28, "Al169": 2.58}, "their_changes_from_the_clean_stack": {"Al201": -0.03, "Mo76": -0.41, "Al169": 0.0}, "spin_on_the_near_atoms_muB": 0.0, "shift_of_the_oxide's_bands_eV_by_distance_from_that_interface": {"4 Å": 0.23, "8 Å": 0.25, "10 Å": 0.21, "13 Å": 0.14, "16 Å": 0.06}}, "LAK": {"oxide_edges_nearest_the_defect_in_the_clean_stack_eV": {"valence": -2.98, "conduction": 1.5}, "those_edges_as_the_layer_of_defects_shifts_them_eV": {"valence": -2.74, "conduction": 1.75}, "peaks_that_it_adds_in_that_gap": "none found", "bader_electrons_gained_by_the_electrode": -0.43, "bader_charges": {"Cl260": -0.86, "Al201": 2.56, "Mo76": 0.27, "Al169": 2.59}, "their_changes_from_the_clean_stack": {"Al201": -0.02, "Mo76": -0.42, "Al169": 0.0}, "spin_on_the_near_atoms_muB": 0.0, "shift_of_the_oxide's_bands_eV_by_distance_from_that_interface": {"4 Å": 0.23, "8 Å": 0.24, "10 Å": 0.21, "13 Å": 0.13, "16 Å": 0.06}}, "r²SCAN": {"oxide_edges_nearest_the_defect_in_the_clean_stack_eV": {"valence": -2.92, "conduction": 1.46}, "those_edges_as_the_layer_of_defects_shifts_them_eV": {"valence": -2.67, "conduction": 1.7}, "peaks_that_it_adds_in_that_gap": "none found", "bader_electrons_gained_by_the_electrode": -0.4, "bader_charges": {"Cl260": -0.85, "Al201": 2.55, "Mo76": 0.28, "Al169": 2.59}, "their_changes_from_the_clean_stack": {"Al201": -0.03, "Mo76": -0.4, "Al169": 0.01}, "spin_on_the_near_atoms_muB": 0.0, "shift_of_the_oxide's_bands_eV_by_distance_from_that_interface": {"4 Å": 0.22, "8 Å": 0.24, "10 Å": 0.2, "13 Å": 0.13, "16 Å": 0.06}}, "PBEsol": {"oxide_edges_nearest_the_defect_in_the_clean_stack_eV": {"valence": -2.6, "conduction": 1.01}, "those_edges_as_the_layer_of_defects_shifts_them_eV": {"valence": -2.38, "conduction": 1.23}, "peaks_that_it_adds_in_that_gap": "none found", "bader_electrons_gained_by_the_electrode": -0.36, "bader_charges": {"Cl260": -0.82, "Al201": 2.49, "Mo76": 0.27, "Al169": 2.53}, "their_changes_from_the_clean_stack": {"Al201": -0.03, "Mo76": -0.38, "Al169": 0.0}, "spin_on_the_near_atoms_muB": 0.0, "shift_of_the_oxide's_bands_eV_by_distance_from_that_interface": {"4 Å": 0.2, "8 Å": 0.22, "10 Å": 0.19, "13 Å": 0.12, "16 Å": 0.05}}}, "in_a_second_code": {"about": "r²SCAN single points in VASP at 600 eV, on the same structures and 2×2×1 mesh, with and without spin, and with its own molecules' energies and our DFT code's step to the denser mesh.", "formation_energy_eV": -1.33, "shift_of_the_barrier_eV": 0.37}, "run_times": ["survey of an interstitial's places with the learned potential PET-MAD (260 atoms): 233 s on 16 vCPUs (AMD EPYC).", "search of the defect's forms with the learned potential PET-MAD (260 atoms): 688 s on 16 vCPUs (AMD EPYC).", "relaxation with r²SCAN in our DFT code, 9 runs (259 to 260 atoms): 69 to 426 s each on 16 vCPUs (AMD EPYC, Intel Xeon).", "single point with r²SCAN in our DFT code, 4 runs (259 to 260 atoms): 315 to 1,373 s each on 16 vCPUs (AMD EPYC, Intel Xeon).", "relaxations with a learned potential, and not DFT (260 atoms): 14 s on one shared H100.", "single point with HSE06 in our DFT code, 2 runs (259 to 260 atoms): 155 to 171 s each on one H200.", "single point with LAK in our DFT code, 2 runs (259 to 260 atoms): 894 to 1,725 s each on 16 vCPUs (AMD EPYC).", "single point with PBEsol in our DFT code, 2 runs (259 to 260 atoms): 379 to 685 s each on 16 vCPUs (AMD EPYC)."]}